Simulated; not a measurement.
{"formula": "Hf2PtGe2", "space_group": "C2/m", "property": "relaxed structure and formation energy", "method": {"name": "r²SCAN", "program": "dft", "known_error": "On alloys and other crystals with few anions or none in our tests, it missed measured formation enthalpies by 0.05 eV per atom and volumes by 1.5% on average. Its competing phases and elements may have used any of our builds. Put on one zero, their energies agreed within 0.13 meV per atom in nine of ten, but about one magnetic run in fifty ended in another state."}, "notes": ["A learned potential took the relaxation's first steps, and DFT finished it. No distortion of lower symmetry was looked for, except any that an order of spins or orbitals brings, so the crystal may be unstable against one.", "The values with spin–orbit coupling rest on a further run, with no atom moved. All the others leave it out.", "The hull is built from a list of measured and predicted phases of these elements, in the same method. Most of those were relaxed by a learned potential and then loosely by DFT, which in a few left the potential's cell as it was.", "In our tests the cohesive energies of 22 transition metals missed by 0.4 eV per atom on average, and a compound carries its elements' errors in proportion.", "The states at the Fermi level are averaged over about 0.1 eV.", "A label such as Hf1 counts that element's sites, in the structure's order.", "The formation energy is relative to hcp Hf, fcc Pt and diamond Ge.", "Our list of phases has no other structure of this formula, so none was compared."], "structure": {"cell": {"a": 9.999, "b": 4.048, "c": 9.825, "beta": 117.1}, "sites": [["Hf", "4i", 0.0091, 0, 0.1832], ["Hf", "4i", 0.1808, 0, 0.604], ["Pt", "4i", 0.2863, 0, 0.1682], ["Ge", "4i", 0.3602, 0, 0.9475], ["Ge", "4i", 0.455, 0, 0.6101]], "relaxed_in": "r²SCAN", "before_relaxation": {"source": "a guess, made by putting other elements into a known structure and scaling its cell", "space_group": "C2/m", "cell": {"a": 10.066, "b": 4.048, "c": 9.873, "beta": 117.28}, "sites": [["Hf", "4i", 0.0028, 0, 0.1742], ["Hf", "4i", 0.1854, 0, 0.6054], ["Pt", "4i", 0.2842, 0, 0.1597], ["Ge", "4i", 0.3491, 0, 0.9382], ["Ge", "4i", 0.4697, 0, 0.6182]]}}, "values": {"formation_energy_eV_per_atom": -0.805, "energy_above_hull_meV_per_atom": 114, "cohesive_energy_eV_per_atom": 6.04, "band_gap_eV": 0.0, "states_at_fermi_level_per_eV_per_atom": 0.29, "unenhanced_sommerfeld_coefficient_mJ_per_K2_per_mol_of_atoms": 0.68, "density_g_per_cm3": 13.09, "volume_Å3_per_atom": 17.7, "magnetic_order": "none", "formation_energy_with_spin_orbit_eV_per_atom": -0.8, "band_gap_with_spin_orbit_eV": 0.0, "states_at_fermi_level_with_spin_orbit_per_eV_per_atom": 0.27, "dimensions_of_bonding": 3, "is_polar": false, "nearest_neighbours_Å": {"Pt–Ge": 2.45, "Hf–Ge": 2.71}, "neighbours": {"Hf1": "7 Ge at 2.77 to 3.31 Å, 4 Pt (1 at 2.84, 2 at 2.96 and 1 at 3.37 Å) and 5 Hf at 3.41 to 3.68 Å", "Hf2": "6 Ge at 2.71 to 3.05 Å, 2 Pt at 2.92 Å and 7 Hf at 3.24 to 3.68 Å", "Pt": "4 Ge (2 at 2.45, 1 at 2.51 and 1 at 2.59 Å) and 6 Hf (5 at 2.84 to 2.96 and 1 at 3.37 Å)", "Ge1": "3 Pt (2 at 2.45 and 1 at 2.59 Å), 1 Ge at 2.50 Å and 6 Hf at 2.92 to 3.31 Å", "Ge2": "1 Pt at 2.51 Å, 1 Ge at 2.70 Å and 7 Hf at 2.71 to 3.05 Å"}, "shortest_distances_of_other_pairs_Å": {"Pt–Pt": 3.66}, "lowest_mixture_of_other_formulas": [{"formula": "HfPtGe", "space_group": "F-43m", "share_of_atoms": 0.6, "formation_energy_eV_per_atom": -1.07, "structure_is_by_analogy": true}, {"formula": "Hf5Ge4", "space_group": "Pnma", "share_of_atoms": 0.3, "formation_energy_eV_per_atom": -0.763, "structure_is_from": "the Materials Project"}, {"formula": "HfGe2", "space_group": "Cmcm", "share_of_atoms": 0.1, "formation_energy_eV_per_atom": -0.479, "structure_is_from": "the Materials Project"}], "energy_above_that_mixture_meV_per_atom": 114}, "notes_on_the_results": {"notes": ["No lower state came from starting with parallel spins.", "Its electrons could fill whole bands, but these overlap the next by at least 1.08 eV."]}, "run_times": {"relaxation_and_ground_state": ["The learned potential PET-MAD, first guess at the structure, which DFT may not use (10 atoms): 14 s on 4 vCPUs (Intel Xeon).", "r²SCAN single point, 2 runs (10 atoms): 26 s (200 k-points, light settings) and 32 s (64 k-points, spin-polarised) on 4 vCPUs (Intel Xeon).", "r²SCAN single point, 3 runs (10 atoms): from 6 s (200 k-points, spin-polarised, light settings) to 9 s (540 k-points) on 16 vCPUs (AMD EPYC), summing to 21 s.", "r²SCAN relaxation (10 atoms, 240 k-points, 8 steps): 13 s on 16 vCPUs (AMD EPYC).", "r²SCAN single point with band energies (10 atoms, 288 k-points, bands at 346 k-points): 38 s on 16 vCPUs (Intel Xeon).", "r²SCAN single point with density of states (10 atoms, 135 k-points, 1,080-point k-mesh for the density of states): 14 s on 16 vCPUs (AMD EPYC).", "r²SCAN+SOC single point with density of states (10 atoms, 135 k-points, 1,080-point k-mesh for the density of states): 41 s on 16 vCPUs (AMD EPYC).", "Together these used 39 vCPU-minutes."]}}